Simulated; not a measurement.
{"formula": "MgAg9In2", "space_group": "P4/mmm", "property": "orbital make-up of the electronic states", "method": {"name": "r²SCAN, with Löwdin's projections of the states", "program": "our DFT code", "known_error": "In our tests on 61 crystals, our DFT code and VASP agreed within 0.05 eV on a centre and 1 point on a share nine times in ten, but another choice of orbitals often changes a share by 10 to 60% of itself, and typically moves a centre by 0.1 eV, or by 0.3 for an early metal's d and 0.7 for a metal's p."}, "notes": ["Our DFT code projects the states on free atoms' orbitals, made orthogonal by Löwdin's method, and our own script averages over energy, so counts and shares are approximate.", "A shell's centre is the mean energy of the middle 80% of its filled states, over all its element's atoms, and its marks are the means around their 10% and 90% points. Its count includes its share of the bonds, so a formally empty shell has one too.", "Energies are from the Fermi level, and states are counted down to −12 eV, or −17 for In 5s and In 5p. A shell may have gaps between its marks, so its centre is a mean and needn't be a level. Weight in a distant band can pull a mark far out, and the centre too.", "Densities of states are of both spins, and are converged to about 5%, except beside narrow peaks and in dips. Those at the Fermi level are averaged over about 0.1 eV, so beside a steep edge they take in its tail.", "These states are calculated without spin–orbit coupling, which would split In 5p."], "caution": "Some of these results are doubtful; see the notes after them.", "values": {"filled_shells": {"Ag 4d": {"electrons_per_atom": 9.8, "centre_eV": -5.11, "lower_mark_eV": -6.2, "upper_mark_eV": -3.9}, "In 5s": {"electrons_per_atom": 1.4, "centre_eV": -5.93, "lower_mark_eV": -8.4, "upper_mark_eV": -1.4}, "In 5p": {"electrons_per_atom": 2.6, "centre_eV": -3.32, "lower_mark_eV": -6.5, "upper_mark_eV": -0.5}}, "states_at_the_fermi_level_per_eV_per_atom": 0.26, "mean_states_per_eV_per_atom_in_ranges_from_the_fermi_level": {"−1.5 to 0 eV": 0.29, "−0.3 to 0 eV": 0.25, "0 to 0.3 eV": 0.27, "0 to 1.5 eV": 0.27}, "shares_at_the_fermi_level_percent": {"In 5p": 36, "Ag 4d": 11, "In 5s": 6, "the rest": 47}, "states_at_the_fermi_level_per_eV_per_atom_of_its_element": {"Ag 4d": 0.038, "In 5s": 0.092, "In 5p": 0.56}}, "structure": {"cell": {"a": 4.194, "c": 12.316}, "sites": [["Mg", "1a", 0, 0, 0], ["Ag", "1c", 0.5, 0.5, 0], ["Ag", "2e", 0, 0.5, 0.5], ["Ag", "2h", 0.5, 0.5, 0.3311], ["Ag", "4i", 0, 0.5, 0.1625], ["In", "2g", 0, 0, 0.3316]], "relaxed_in": "r²SCAN", "starting_structure": "a calculated one from the Alexandria database"}, "ground_state": {"method": "r²SCAN", "program": "our DFT code", "energy_above_hull_meV_per_atom": 7, "magnetic_order": "none"}, "notes_on_the_results": {"notes": ["Within 1.5 eV of the Fermi level the density of states, per eV and atom and averaged over about 0.1 eV, is highest (0.34) at −0.70 eV. Within 1.5 eV of the Fermi level it is lowest (0.24) at the upper end of that range.", "The rest of the states lies in shells that aren't named, such as most elements' outer s, or in no orbital, as between the atoms. At the Fermi level it is so large that the named shells are a poor description. Most metals' empty p shells aren't projected on, so their neighbours' counts and shares take in part of that weight."]}, "run_times": {"this_property": ["Our DFT code, r²SCAN single point with density of states (12 atoms, 243 k-points, 1,536-point k-mesh for the density of states): 30 s on 16 vCPUs (AMD EPYC)."]}}